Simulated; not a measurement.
{"series": "H that leaves one passivated site, to end in a back bond (at H123, a dangling bond on Si, backed by two O and one Si) in a stack of SiO₂ on Si(110), by the charge", "what_changes": "the charge", "about": "These values are gathered from the members' own records, and the series may have further members that aren't given here. A pair of members is compared in the methods that have both. The methods disagree on it if two put it in opposite orders, each by more than any stated margin, and it's otherwise too close to tell if one is within that margin. Signs are counted likewise. A percentage is null where the mean size is within the margin. Agreement between methods doesn't show that they're right.", "quantities": [{"quantity": "the top's height over the separated reactants, with the site neutral, any molecule in the gas and any carrier at the band edge of Si, in eV", "methods_and_checks": [{"for": ["−1"], "about": "Plane-wave PAW DFT, with waves that fade out about a cutoff of 510 eV and end at 561, the one k-point (¼, ¼, ¼) and 0.01 eV of Gaussian smearing. A learned potential proposed each route, and r²SCAN and HSE06 each relaxed its ends and its elastic band, unless a member's note says otherwise. The other hybrids are single points on HSE06's path, and the other functionals on r²SCAN's. Each member has its own lowest route, so the partner atoms can differ, as well as what the series changes. A route has a start and an end. Each is this route's own local minimum, with the reactants or the products side by side, and their lowest form can lie well under it. Against 10 measured activation energies of H₂'s reaction with dangling bonds and of the H's loss, with zero-point terms, HSE06 was 0.35 eV off on average (16% of their size). That missed our marks, but beat predicting no change between like cases. The others' mean misses were: HISS 0.36 eV (17%), r²SCAN 0.39 eV (18%). At the Si and Ge of a channel, its barriers counted from H₂ in the gas were on average 0.33 eV too low (21%), and its energies to free an H atom 0.48 eV too high (18%). Some of the measured barriers count from H₂ dissolved in the oxide, which could move that first error by 0.1 eV (6%) either way. Those are all in Si, SiGe, SiC or SiO₂, and no other material's, passivant's or step's energy was checked. For SiO₂ on Si(110), the HSE06 barrier for holes from Si into amorphous SiO₂, as a mean over its interfaces, is 0.91 eV (20%) under the median of 4 laboratories' measurements. For SiO₂ on Si(110), the HSE06 barrier for electrons from the valence edge of Si into amorphous SiO₂, as a mean over its interfaces, is 0.33 eV (8%) under the median of 2 laboratories' measurements."}, {"for": ["no added charge"], "about": "Plane-wave PAW DFT, with waves that fade out about a cutoff of 510 eV and end at 561, the one k-point (¼, ¼, ¼) and 0.01 eV of Gaussian smearing. A learned potential proposed each route, and r²SCAN and HSE06 each relaxed its ends and its elastic band, unless a member's note says otherwise. The other hybrids are single points on HSE06's path, and the other functionals on r²SCAN's. Each member has its own lowest route, so the partner atoms can differ, as well as what the series changes. A route has a start and an end. Each is this route's own local minimum, with the reactants or the products side by side, and their lowest form can lie well under it. Against 10 measured activation energies of H₂'s reaction with dangling bonds and of the H's loss, with zero-point terms, HSE06 was 0.35 eV off on average (16% of their size). That missed our marks, but beat predicting no change between like cases. The others' mean misses were: HISS 0.36 eV (17%), r²SCAN 0.39 eV (18%). At the Si and Ge of a channel, its barriers counted from H₂ in the gas were on average 0.33 eV too low (21%), and its energies to free an H atom 0.48 eV too high (18%). Some of the measured barriers count from H₂ dissolved in the oxide, which could move that first error by 0.1 eV (6%) either way. Those are all in Si, SiGe, SiC or SiO₂, and no other material's, passivant's or step's energy was checked."}], "members": [{"member": "−1", "note": "It breaks Si113–Si122 and Si122–H232. It forms Si113–H232. In HSE06 and r²SCAN H232 ends on Si113 alone, and not midway in a bond.", "HSE06": 2.93, "HISS": 3.11, "r²SCAN": 2.86}, {"member": "no added charge", "note": "It breaks Si113–Si122 and Si122–H232. It forms Si113–H232. In HSE06 and r²SCAN H232 ends on Si113 alone, and not midway in a bond.", "HSE06": 2.75, "HISS": 2.91, "r²SCAN": 2.62, "RPBE": 2.5}], "agreement": {"margin": 0.05, "all methods": {"on_each_member's_sign": {"agree": 2, "disagree": 0}, "on_each_pair's_order": {"agree": 1, "disagree": 0}}, "HISS against HSE06": {"on_each_member's_sign": {"agree": 2, "disagree": 0}, "on_each_pair's_order": {"agree": 1, "disagree": 0}, "mean_difference": 0.17, "mean_absolute_difference_as_percent_of_the_mean_size": 6.0, "mean_absolute_difference_in_changes_between_members_as_percent_of_their_mean_size": 11.1}, "r²SCAN against HSE06": {"on_each_member's_sign": {"agree": 2, "disagree": 0}, "on_each_pair's_order": {"agree": 1, "disagree": 0}, "mean_difference": -0.1, "mean_absolute_difference_as_percent_of_the_mean_size": 3.5, "mean_absolute_difference_in_changes_between_members_as_percent_of_their_mean_size": 33.3}}}]}